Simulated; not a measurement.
{"formula": "Dy4B6O15", "space_group": "C2/c", "property": "relaxed structure and formation energy", "method": {"name": "r²SCAN", "program": "our DFT code", "known_error": "On compounds of trivalent lanthanides with 4f in the core in our tests, it missed measured volumes by 1.5% and five formation enthalpies by 0.1 eV per atom on average. Its competing phases and elements may have used any of our builds. Put on one zero, their energies agreed within 0.13 meV per atom in nine of ten, but about one magnetic run in fifty ended in another state."}, "notes": ["A learned potential took the relaxation's first steps, and DFT finished it. No distortion of lower symmetry was looked for, except any that an order of spins or orbitals brings, so the crystal may be unstable against one.", "The hull is built from a list of measured and predicted phases of these elements, in the same method. Most of those were relaxed by a learned potential and then loosely by DFT, which in a few left the potential's cell as it was.", "A label such as Dy1 counts that element's sites, in the structure's order.", "The measured crystal that matches it was made under high pressure, and may be only metastable at normal pressure.", "Our list of phases has no other structure of this formula, so none was compared.", "Dy is calculated as trivalent, with its 4f electrons held in the core, so their moment and levels are left out. Its PAW file is pslibrary's, regenerated with an added f projector that was set by agreement with VASP.", "Holding 4f in the core leaves false steps in formation energy from one lanthanide to the next. In our tests against measurement, and relative to La₂O₃, the sesquioxides in plain r²SCAN are bound too weakly by 0.4 eV for each Pr, 0.25 for Nd and 0.1 for Sm, and too strongly by up to 0.1 for Tb to Er and 0.2 for Tm. Gd's and Lu's, with 4f in the valence, are 0.15 and 0.2 too weak on that scale. The steps are smaller in alloys. The energy above the hull mostly cancels these steps. A frozen 4f shell overstates the lanthanides' contraction. In our r²SCAN tests against measured cells, insulators' volumes were typically 2% too large with Pr or Nd and 1 to 2% too small with Dy to Tm, against 0.5% too large with Y, La or Lu.", "The gap in r²SCAN is usually too narrow, but the 4f levels that are left out, above all Pr's and Tb's, can really lie inside a wide gap, and make the real one narrower still."], "values": {"formation_energy_eV_per_atom": -3.215, "energy_above_hull_meV_per_atom": 30, "band_gap_eV": 6.05, "gap_is_direct": false, "least_direct_gap_eV": 6.19, "density_g_per_cm3": 6.69, "volume_Å3_per_atom": 9.48, "magnetic_order_without_4f_moments": "none", "dimensions_of_bonding": 3, "is_polar": false, "nearest_neighbours_Å": {"B–O": 1.42, "Dy–O": 2.22}, "neighbours": {"Dy1 and Dy2": "8 O at 2.22 to 2.65 Å [more O from 2.92 Å]", "B1, B2 and B3": "4 O at 1.42 to 1.53 Å", "O1": "2 B at 1.50 Å (132° apart) and 2 Dy at 2.34 Å", "O2 and O5": "2 B at 1.45 to 1.50 Å (119 to 124° apart) and 1 Dy at 2.23 to 2.28 Å", "O3, O6 and O7": "1 B at 1.42 to 1.45 Å and 3 Dy at 2.22 to 2.55 Å", "O4": "2 B at 1.45 and 1.50 Å (126° apart) and 2 Dy at 2.61 and 2.65 Å", "O8": "2 B at 1.51 and 1.53 Å (86° apart) and 2 Dy at 2.56 and 2.57 Å"}, "shortest_distances_of_other_pairs_Å": {"Dy–B": 2.9, "Dy–Dy": 3.58}, "lowest_mixture_of_other_formulas": [{"formula": "DyBO3", "space_group": "C2/c", "share_of_atoms": 0.6, "formation_energy_eV_per_atom": -3.404, "structure_is_by_analogy": true}, {"formula": "DyB3O6", "space_group": "Pnma", "share_of_atoms": 0.4, "formation_energy_eV_per_atom": -3.007, "structure_is_from": "the Materials Project"}], "energy_above_that_mixture_meV_per_atom": 30}, "structure": {"cell": {"a": 11.663, "b": 4.363, "c": 18.766, "beta": 96.63}, "sites": [["Dy", "8f", 0.1335, 0.203, 0.0991], ["Dy", "8f", 0.137, 0.2127, 0.3039], ["B", "8f", 0.0676, 0.2712, 0.6945], ["B", "8f", 0.0968, 0.2948, 0.9126], ["B", "8f", 0.1693, 0.1906, 0.4745], ["O", "4e", 0, 0.8678, 0.25], ["O", "8f", 0.0139, 0.1757, 0.6213], ["O", "8f", 0.0647, 0.4025, 0.197], ["O", "8f", 0.0846, 0.3729, 0.4302], ["O", "8f", 0.1282, 0.121, 0.9788], ["O", "8f", 0.1809, 0.1319, 0.7037], ["O", "8f", 0.1797, 0.2623, 0.8611], ["O", "8f", 0.2095, 0.2957, 0.5496]], "relaxed_in": "r²SCAN", "before_relaxation": {"source": "a measured one from the Crystallography Open Database", "space_group": "C2/c", "cell": {"a": 11.694, "b": 4.378, "c": 18.93, "beta": 96.66}, "sites": [["Dy", "8f", 0.1313, 0.2081, 0.0979], ["Dy", "8f", 0.138, 0.2121, 0.3036], ["B", "8f", 0.0665, 0.2723, 0.6941], ["B", "8f", 0.0973, 0.2948, 0.9127], ["B", "8f", 0.17, 0.1912, 0.4743], ["O", "4e", 0, 0.8658, 0.25], ["O", "8f", 0.0133, 0.1754, 0.6218], ["O", "8f", 0.0638, 0.4015, 0.1966], ["O", "8f", 0.0849, 0.3751, 0.4305], ["O", "8f", 0.1273, 0.1196, 0.9782], ["O", "8f", 0.1805, 0.1346, 0.7037], ["O", "8f", 0.1815, 0.2628, 0.862], ["O", "8f", 0.2089, 0.2954, 0.5491]]}}, "measured": ["Measured at an unlisted temperature: a = 11.694 Å, b = 4.378 Å, c = 18.930 Å and β = 96.66° (Journal of the American Chemical Society, 2002; COD 4115016). That crystal was made under high pressure. The relaxed volume is 1.5% smaller. In the measured cell, the relaxed fractional coordinates put every atom within 0.04 Å of its measured place."], "notes_on_the_results": {"notes": ["Through its 8 O, Dy1 shares edges with 3 Dy and 2 B, and corners with 3 Dy and 9 B. Through its 8 O, Dy2 shares a face with 1 Dy, edges with 3 Dy and 2 B, and corners with 5 Dy and 6 B. Through its 4 O, B1 shares edges with 2 Dy, and corners with 5 Dy and 2 B (B–O–B 124 to 132°). Through its 4 O, B2 shares an edge with 1 Dy, and corners with 5 Dy and 3 B (B–O–B 119 to 126°). Through its 4 O, B3 shares edges with 1 Dy and 1 B, and corners with 5 Dy and 2 B (B–O–B 119 to 126°).", "The formation energy is relative to hcp Dy (taken without spin, though weak 5d moments would lower that metal by about 20 meV per atom in r²SCAN with 4f frozen), α-rhombohedral B and O₂ molecules.", "The relaxed crystal is itself among the listed phases, one from the Materials Project, and the Materials Project or the COD lists a sample in its space group.", "No moments survive from a start with parallel spins.", "The band gap is indirect, from the zone-boundary point k = (1, 0, 0) to Γ. The least direct gap lies at Γ. Here k is in the reciprocal axes of the conventional cell."]}, "run_times": {"relaxation_and_ground_state": ["The learned potential PET-OMat, first guess at the structure, which DFT may not use (50 atoms): 18 s on 4 vCPUs (AMD EPYC).", "Our DFT code, r²SCAN single point, 2 runs (50 atoms): 12 s (24 k-points, spin-polarised) and 19 s (96 k-points) on 16 vCPUs (AMD EPYC).", "Our DFT code, r²SCAN relaxation (50 atoms, 24 k-points, 6 steps): 14 s on 16 vCPUs (AMD EPYC).", "Our DFT code, r²SCAN single point with band energies, 2 runs (50 atoms, 24 k-points): 10 s (bands at 10 k-points) and 12 s (bands at 47 k-points) on 16 vCPUs (AMD EPYC).", "Together these used 19 vCPU-minutes."]}}